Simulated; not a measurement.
{"material": "amorphous LaSmO₃ on GaN", "family": "amorphous insulators on GaN and silicon carbide", "design": {"channel": "GaN", "host": "Sm", "guest": "La", "share": 0.5, "nitrogen": 0}, "what": "one periodic stack of amorphous LaSmO₃ and GaN(0001), with two interfaces", "formula": "Ga120La19Sm19H18N120O66", "method": "Quenched from the melt with the learned potential PET-MAD, and partly relaxed in r²SCAN (our DFT code) with the channel's inner planes held. The barriers use this stack's line-up, HSE06 edges for the channel, and dielectric-dependent PBE0 edges for the vibrating glass. The channel is two mirrored halves, whose backs are capped with hydrogen and face each other across a gap.", "check_against_measurements": {"summary": "Barriers for holes were compared with 18 photoemission values from three groups, mostly of simple oxides on GaN. A change of insulator within one group's values was 0.63 eV off, against 1.03 eV for predicting no change, but among the metal oxides alone it was hardly better than predicting no change. Barriers for electrons failed the same check (1.6 eV off, no better than no change), and oxynitrides, the interface's own dipole and the other properties are unchecked.", "properties": {"barrier for holes": {"bar": "missed, with an error in a change of 0.63 eV, where 0.5 was allowed and predicting no change gives 1.03", "least_change_taken_as_resolved": "0.65 eV"}}, "failed": {"barrier for electrons": "an error in a change of 1.63 eV, against a bar of 0.50 and 1.60 for predicting no change"}}, "known_limit": "Against 12 measured cases on GaN and SiC, ten of this method's conduction edges were within about 0.8 eV, as often high as low. MgO's was about 3 eV too low, and that of an oxide of Al and Ti 1.5 eV too high. So a change in the barrier for electrons between insulators was no better than predicting none. Where our DFT code holds a lanthanide's 4f shell in the core, it uses pslibrary's PAW files with an added f projector. That projector was set by agreement with VASP, so a repeat in VASP isn't wholly independent.", "caveats": ["The learned potential treated Sm as Y. DFT has Sm with its 4f shell in the core, so the edges leave out any 4f levels.", "By our own rule, a cell is partly crystallised if its cations' strongest Bragg peak is over half a perfect crystal's. Glassy ones have 0.15 to 0.4 of it, and some lie between.", "The hybrid's gaps of these glasses can miss those of real films by about 2 eV either way. Silica's is 9.9 eV against a measured 8.9 (Afanas'ev and Stesmans, 2000), and MgO's barriers on GaN are 2.3 eV for holes and 0.1 for electrons, against a measured 1.2 and 2.8 (Supardan and colleagues, 2019)."], "against_photoemission": "This very pair wasn't compared. In the check's La₂O₃ on GaN, the barrier for holes is 0.97 eV below one group's measured value. This design may miss by another amount.", "quench_ps": 13.8, "partly_crystallised": false, "strongest_bragg_peak_of_the_cations": 0.337, "barriers_ev": {"electrons": 2.028, "holes": 0.104}, "r2scan_gap_at_one_k_point_ev": 1.989, "largest_force_left_ev_angstrom": 0.054, "structure_from_learned_potential": {"lattice_angstrom": [[9.567, 5.524, 0.0], [-9.567, 5.524, 0.0], [0.0, 0.0, 46.503]], "sites_fractional": [["Ga", 0.0015, 0.5012, 0.6053], ["Ga", 0.1731, 0.8373, 0.603], ["Ga", 0.989, 0.9884, 0.6073], ["Ga", 0.1639, 0.3314, 0.5954], ["Ga", 0.3321, 0.6695, 0.5947], ["Ga", 0.3339, 0.17, 0.6048], ["Ga", 0.4999, 0.502, 0.6045], ["Ga", 0.664, 0.8295, 0.6051], ["Ga", 0.5067, 0.0068, 0.6023], ["Ga", 0.6641, 0.3369, 0.6018], ["Ga", 0.8373, 0.6633, 0.605], ["Ga", 0.8318, 0.1609, 0.6053], ["N", 0.164, 0.6655, 0.5886], ["N", 0.3378, 0.0064, 0.5895], ["N", 0.1604, 0.1609, 0.5915], ["N", 0.3317, 0.5006, 0.5886], ["N", 0.501, 0.8345, 0.5891], ["N", 0.4945, 0.3351, 0.589], ["N", 0.6686, 0.6653, 0.5907], ["N", 0.8299, 0.9951, 0.5903], ["N", 0.6731, 0.1726, 0.589], ["N", 0.8372, 0.5003, 0.5894], ["N", 0.0029, 0.8332, 0.5905], ["N", 0.9973, 0.3322, 0.59], ["Ga", 0.1636, 0.6663, 0.5464], ["Ga", 0.3341, 0.0011, 0.5476], ["Ga", 0.1656, 0.1626, 0.5475], ["Ga", 0.3352, 0.4999, 0.5456], ["Ga", 0.5031, 0.8361, 0.5465], ["Ga", 0.4992, 0.3332, 0.5475], ["Ga", 0.6679, 0.6668, 0.5484], ["Ga", 0.8334, 0.9996, 0.5483], ["Ga", 0.6683, 0.1681, 0.5475], ["Ga", 0.8338, 0.5006, 0.5477], ["Ga", 0.9996, 0.8332, 0.5483], ["Ga", 0.9966, 0.3331, 0.5472], ["N", 0.0, 0.5, 0.5337], ["N", 0.1667, 0.8333, 0.5337], ["N", 0.0, 0.0, 0.5337], ["N", 0.1667, 0.3333, 0.5337], ["N", 0.3333, 0.6667, 0.5337], ["N", 0.3333, 0.1667, 0.5337], ["N", 0.5, 0.5, 0.5337], ["N", 0.6667, 0.8333, 0.5337], ["N", 0.5, 0.0, 0.5337], ["N", 0.6667, 0.3333, 0.5337], ["N", 0.8333, 0.6667, 0.5337], ["N", 0.8333, 0.1667, 0.5337], ["Ga", 0.0, 0.5, 0.4917], ["Ga", 0.1667, 0.8333, 0.4917], ["Ga", 0.0, 0.0, 0.4917], ["Ga", 0.1667, 0.3333, 0.4917], ["Ga", 0.3333, 0.6667, 0.4917], ["Ga", 0.3333, 0.1667, 0.4917], ["Ga", 0.5, 0.5, 0.4917], ["Ga", 0.6667, 0.8333, 0.4917], ["Ga", 0.5, 0.0, 0.4917], ["Ga", 0.6667, 0.3333, 0.4917], ["Ga", 0.8333, 0.6667, 0.4917], ["Ga", 0.8333, 0.1667, 0.4917], ["N", 0.1667, 0.6667, 0.4779], ["N", 0.3333, 1.0, 0.4779], ["N", 0.1667, 0.1667, 0.4779], ["N", 0.3333, 0.5, 0.4779], ["N", 0.5, 0.8333, 0.4779], ["N", 0.5, 0.3333, 0.4779], ["N", 0.6667, 0.6667, 0.4779], ["N", 0.8333, 1.0, 0.4779], ["N", 0.6667, 0.1667, 0.4779], ["N", 0.8333, 0.5, 0.4779], ["N", 0.0, 0.8333, 0.4779], ["N", 1.0, 0.3333, 0.4779], ["Ga", 0.1667, 0.6667, 0.4358], ["Ga", 0.3333, 1.0, 0.4358], ["Ga", 0.1667, 0.1667, 0.4358], ["Ga", 0.3333, 0.5, 0.4358], ["Ga", 0.5, 0.8333, 0.4358], ["Ga", 0.5, 0.3333, 0.4358], ["Ga", 0.6667, 0.6667, 0.4358], ["Ga", 0.8333, 1.0, 0.4358], ["Ga", 0.6667, 0.1667, 0.4358], ["Ga", 0.8333, 0.5, 0.4358], ["Ga", 0.0, 0.8333, 0.4358], ["Ga", 1.0, 0.3333, 0.4358], ["N", 0.0, 0.5, 0.422], ["N", 0.1667, 0.8333, 0.422], ["N", 0.0, 0.0, 0.422], ["N", 0.1667, 0.3333, 0.422], ["N", 0.3333, 0.6667, 0.422], ["N", 0.3333, 0.1667, 0.422], ["N", 0.5, 0.5, 0.422], ["N", 0.6667, 0.8333, 0.422], ["N", 0.5, 0.0, 0.422], ["N", 0.6667, 0.3333, 0.422], ["N", 0.8333, 0.6667, 0.422], ["N", 0.8333, 0.1667, 0.422], ["Ga", 0.0, 0.5, 0.38], ["Ga", 0.1667, 0.8333, 0.38], ["Ga", 0.0, 0.0, 0.38], ["Ga", 0.1667, 0.3333, 0.38], ["Ga", 0.3333, 0.6667, 0.38], ["Ga", 0.3333, 0.1667, 0.38], ["Ga", 0.5, 0.5, 0.38], ["Ga", 0.6667, 0.8333, 0.38], ["Ga", 0.5, 0.0, 0.38], ["Ga", 0.6667, 0.3333, 0.38], ["Ga", 0.8333, 0.6667, 0.38], ["Ga", 0.8333, 0.1667, 0.38], ["N", 0.1667, 0.6667, 0.3662], ["N", 0.3333, 1.0, 0.3662], ["N", 0.1667, 0.1667, 0.3662], ["N", 0.3333, 0.5, 0.3662], ["N", 0.5, 0.8333, 0.3662], ["N", 0.5, 0.3333, 0.3662], ["N", 0.6667, 0.6667, 0.3662], ["N", 0.8333, 1.0, 0.3662], ["N", 0.6667, 0.1667, 0.3662], ["N", 0.8333, 0.5, 0.3662], ["N", 0.0, 0.8333, 0.3662], ["N", 1.0, 0.3333, 0.3662], ["H", 0.3333, 1.0, 0.3443], ["H", 0.1667, 0.1667, 0.3443], ["H", 0.3333, 0.5, 0.3443], ["H", 0.5, 0.8333, 0.3443], ["H", 0.6667, 0.6667, 0.3443], ["H", 0.6667, 0.1667, 0.3443], ["H", 0.8333, 0.5, 0.3443], ["H", 0.0, 0.8333, 0.3443], ["H", 1.0, 0.3333, 0.3443], ["Ga", 0.9897, 0.4896, 0.9991], ["Ga", 0.1636, 0.8255, 0.9984], ["Ga", 0.013, 0.0062, 0.0033], ["Ga", 0.1686, 0.3326, 0.9989], ["Ga", 0.3341, 0.6669, 0.0077], ["Ga", 0.3355, 0.1624, 0.9975], ["Ga", 0.5005, 0.4993, 0.9977], ["Ga", 0.6782, 0.8338, 0.9973], ["Ga", 0.5003, 0.0001, 0.9982], ["Ga", 0.669, 0.335, 0.0091], ["Ga", 0.8375, 0.6714, 0.9987], ["Ga", 0.8301, 0.1582, 0.0009], ["N", 0.1611, 0.6571, 0.0138], ["N", 0.3315, 0.9942, 0.0128], ["N", 0.1803, 0.1767, 0.0152], ["N", 0.3354, 0.4997, 0.0136], ["N", 0.5066, 0.8346, 0.012], ["N", 0.4995, 0.3328, 0.0134], ["N", 0.6669, 0.6643, 0.0128], ["N", 0.8375, 0.9963, 0.0146], ["N", 0.6644, 0.1644, 0.0146], ["N", 0.8342, 0.5046, 0.015], ["N", 0.0034, 0.8311, 0.0145], ["N", 0.9991, 0.3287, 0.0134], ["Ga", 0.1641, 0.6659, 0.0564], ["Ga", 0.3325, 0.9994, 0.0549], ["Ga", 0.169, 0.1685, 0.0563], ["Ga", 0.3334, 0.4976, 0.0563], ["Ga", 0.5036, 0.8357, 0.0559], ["Ga", 0.497, 0.333, 0.0562], ["Ga", 0.667, 0.6665, 0.0549], ["Ga", 0.8338, 0.9989, 0.0561], ["Ga", 0.6664, 0.1644, 0.0569], ["Ga", 0.8357, 0.5033, 0.057], ["Ga", 0.0004, 0.8326, 0.056], ["Ga", 0.0004, 0.3328, 0.0554], ["N", 0.0, 0.5, 0.0696], ["N", 0.1667, 0.8333, 0.0696], ["N", 0.0, 0.0, 0.0696], ["N", 0.1667, 0.3333, 0.0696], ["N", 0.3333, 0.6667, 0.0696], ["N", 0.3333, 0.1667, 0.0696], ["N", 0.5, 0.5, 0.0696], ["N", 0.6667, 0.8333, 0.0696], ["N", 0.5, 0.0, 0.0696], ["N", 0.6667, 0.3333, 0.0696], ["N", 0.8333, 0.6667, 0.0696], ["N", 0.8333, 0.1667, 0.0696], ["Ga", 0.0, 0.5, 0.1117], ["Ga", 0.1667, 0.8333, 0.1117], ["Ga", 0.0, 0.0, 0.1117], ["Ga", 0.1667, 0.3333, 0.1117], ["Ga", 0.3333, 0.6667, 0.1117], ["Ga", 0.3333, 0.1667, 0.1117], ["Ga", 0.5, 0.5, 0.1117], ["Ga", 0.6667, 0.8333, 0.1117], ["Ga", 0.5, 0.0, 0.1117], ["Ga", 0.6667, 0.3333, 0.1117], ["Ga", 0.8333, 0.6667, 0.1117], ["Ga", 0.8333, 0.1667, 0.1117], ["N", 0.1667, 0.6667, 0.1255], ["N", 0.3333, 1.0, 0.1255], ["N", 0.1667, 0.1667, 0.1255], ["N", 0.3333, 0.5, 0.1255], ["N", 0.5, 0.8333, 0.1255], ["N", 0.5, 0.3333, 0.1255], ["N", 0.6667, 0.6667, 0.1255], ["N", 0.8333, 1.0, 0.1255], ["N", 0.6667, 0.1667, 0.1255], ["N", 0.8333, 0.5, 0.1255], ["N", 0.0, 0.8333, 0.1255], ["N", 1.0, 0.3333, 0.1255], ["Ga", 0.1667, 0.6667, 0.1675], ["Ga", 0.3333, 1.0, 0.1675], ["Ga", 0.1667, 0.1667, 0.1675], ["Ga", 0.3333, 0.5, 0.1675], ["Ga", 0.5, 0.8333, 0.1675], ["Ga", 0.5, 0.3333, 0.1675], ["Ga", 0.6667, 0.6667, 0.1675], ["Ga", 0.8333, 1.0, 0.1675], ["Ga", 0.6667, 0.1667, 0.1675], ["Ga", 0.8333, 0.5, 0.1675], ["Ga", 0.0, 0.8333, 0.1675], ["Ga", 1.0, 0.3333, 0.1675], ["N", 0.0, 0.5, 0.1813], ["N", 0.1667, 0.8333, 0.1813], ["N", 0.0, 0.0, 0.1813], ["N", 0.1667, 0.3333, 0.1813], ["N", 0.3333, 0.6667, 0.1813], ["N", 0.3333, 0.1667, 0.1813], ["N", 0.5, 0.5, 0.1813], ["N", 0.6667, 0.8333, 0.1813], ["N", 0.5, 0.0, 0.1813], ["N", 0.6667, 0.3333, 0.1813], ["N", 0.8333, 0.6667, 0.1813], ["N", 0.8333, 0.1667, 0.1813], ["Ga", 0.0, 0.5, 0.2234], ["Ga", 0.1667, 0.8333, 0.2234], ["Ga", 0.0, 0.0, 0.2234], ["Ga", 0.1667, 0.3333, 0.2234], ["Ga", 0.3333, 0.6667, 0.2234], ["Ga", 0.3333, 0.1667, 0.2234], ["Ga", 0.5, 0.5, 0.2234], ["Ga", 0.6667, 0.8333, 0.2234], ["Ga", 0.5, 0.0, 0.2234], ["Ga", 0.6667, 0.3333, 0.2234], ["Ga", 0.8333, 0.6667, 0.2234], ["Ga", 0.8333, 0.1667, 0.2234], ["N", 0.1667, 0.6667, 0.2372], ["N", 0.3333, 1.0, 0.2372], ["N", 0.1667, 0.1667, 0.2372], ["N", 0.3333, 0.5, 0.2372], ["N", 0.5, 0.8333, 0.2372], ["N", 0.5, 0.3333, 0.2372], ["N", 0.6667, 0.6667, 0.2372], ["N", 0.8333, 1.0, 0.2372], ["N", 0.6667, 0.1667, 0.2372], ["N", 0.8333, 0.5, 0.2372], ["N", 0.0, 0.8333, 0.2372], ["N", 1.0, 0.3333, 0.2372], ["H", 0.3333, 1.0, 0.2591], ["H", 0.1667, 0.1667, 0.2591], ["H", 0.3333, 0.5, 0.2591], ["H", 0.5, 0.8333, 0.2591], ["H", 0.6667, 0.6667, 0.2591], ["H", 0.6667, 0.1667, 0.2591], ["H", 0.8333, 0.5, 0.2591], ["H", 0.0, 0.8333, 0.2591], ["H", 1.0, 0.3333, 0.2591], ["O", 0.0126, 0.6721, 0.875], ["Sm", 0.0966, 0.9202, 0.7352], ["Sm", 0.6624, 0.6242, 0.9314], ["O", 0.0878, 0.4885, 0.9123], ["La", 0.0465, 0.7049, 0.6742], ["La", 0.9043, 0.166, 0.8703], ["O", 0.1631, 0.7824, 0.9604], ["La", 0.3095, 0.0476, 0.8024], ["O", 0.5019, 0.0003, 0.9589], ["O", 0.1263, 0.7321, 0.7289], ["O", 0.247, 0.9183, 0.8471], ["La", 0.4258, 0.6177, 0.6826], ["O", 0.6641, 0.9686, 0.8737], ["O", 0.0714, 0.3769, 0.8446], ["O", 0.3014, 0.3452, 0.8992], ["O", 0.8426, 0.1547, 0.6446], ["O", 0.3354, 0.5695, 0.8681], ["O", 0.5513, 0.7102, 0.9087], ["O", 0.9656, 0.9626, 0.6467], ["O", 0.6514, 0.3589, 0.6401], ["Sm", 0.3714, 0.0154, 0.6668], ["O", 0.1707, 0.3437, 0.9592], ["O", 0.3163, 0.3612, 0.6962], ["Sm", 0.0626, 0.8993, 0.8697], ["O", 0.801, 0.487, 0.8239], ["O", 0.4636, 0.5419, 0.773], ["O", 0.0994, 0.6108, 0.8051], ["Sm", 0.2175, 0.1949, 0.933], ["O", 0.8065, 0.9463, 0.7732], ["La", 0.6262, 0.271, 0.9312], ["O", 0.066, 0.3233, 0.7635], ["O", 0.8512, 0.112, 0.8226], ["La", 0.2759, 0.3491, 0.8499], ["O", 0.9832, 0.1191, 0.9154], ["O", 0.7085, 0.8332, 0.958], ["O", 0.0706, 0.1088, 0.7265], ["O", 0.6432, 0.8145, 0.7016], ["O", 0.3361, 0.2681, 0.803], ["La", 0.9254, 0.3618, 0.8047], ["Sm", 0.3497, 0.8202, 0.7339], ["Sm", 0.7775, 0.7624, 0.6725], ["O", 0.8908, 0.79, 0.8338], ["O", 0.0798, 0.0932, 0.849], ["Sm", 0.4627, 0.991, 0.8648], ["O", 0.0144, 0.5041, 0.6446], ["O", 0.4482, 0.8153, 0.8351], ["O", 0.9199, 0.4446, 0.9623], ["O", 0.4712, 0.1222, 0.9019], ["O", 0.0744, 0.0338, 0.9667], ["O", 0.8933, 0.4882, 0.7023], ["La", 0.1254, 0.1379, 0.6771], ["O", 0.5344, 0.8964, 0.7593], ["O", 0.8914, 0.5013, 0.7638], ["Sm", 0.3144, 0.9507, 0.9323], ["O", 0.5404, 0.0274, 0.6406], ["Sm", 0.5513, 0.7284, 0.8616], ["La", 0.054, 0.4996, 0.7363], ["O", 0.3376, 0.009, 0.7517], ["Sm", 0.9449, 0.6767, 0.7963], ["La", 0.803, 0.3214, 0.6668], ["O", 0.8525, 0.6886, 0.9592], ["La", 0.6262, 0.746, 0.7505], ["Sm", 0.6549, 0.9822, 0.6733], ["La", 0.9897, 0.6216, 0.9257], ["Sm", 0.889, 0.1265, 0.7446], ["O", 0.4613, 0.5042, 0.6425], ["O", 0.7577, 0.1911, 0.7711], ["La", 0.6282, 0.9924, 0.8032], ["O", 0.5735, 0.5473, 0.8457], ["O", 0.6393, 0.8128, 0.6443], ["La", 0.2976, 0.3607, 0.7489], ["O", 0.903, 0.7663, 0.7095], ["O", 0.8427, 0.7757, 0.8977], ["O", 0.7266, 0.4862, 0.9087], ["O", 0.7591, 0.6511, 0.771], ["O", 0.3095, 0.5984, 0.7267], ["O", 0.7947, 0.1271, 0.9631], ["O", 0.1846, 0.9753, 0.6914], ["Sm", 0.5015, 0.3646, 0.671], ["O", 0.4898, 0.4926, 0.9587], ["Sm", 0.9486, 0.9821, 0.8102], ["La", 0.583, 0.4469, 0.7988], ["Sm", 0.7839, 0.5898, 0.8634], ["La", 0.3148, 0.5484, 0.9186], ["Sm", 0.7642, 0.5451, 0.7308], ["O", 0.0721, 0.9121, 0.7839], ["Sm", 0.9267, 0.9153, 0.9352], ["O", 0.3254, 0.1757, 0.6449], ["O", 0.2144, 0.8344, 0.6407], ["O", 0.5458, 0.2061, 0.6909], ["Sm", 0.9618, 0.2914, 0.9384], ["O", 0.6179, 0.5595, 0.6968], ["O", 0.5709, 0.3583, 0.7505], ["La", 0.584, 0.1667, 0.7382], ["O", 0.7789, 0.218, 0.9087], ["O", 0.3689, 0.8301, 0.9031], ["O", 0.5269, 0.1152, 0.8225], ["O", 0.7773, 0.1485, 0.7074], ["La", 0.6312, 0.9513, 0.9249], ["O", 0.1396, 0.9723, 0.9136], ["La", 0.1926, 0.6519, 0.8502], ["O", 0.4284, 0.8751, 0.6913], ["O", 0.3738, 0.1682, 0.9585], ["O", 0.8557, 0.6613, 0.6443]]}, "structure_after_r2scan": {"lattice_angstrom": [[9.567, 5.524, 0.0], [-9.567, 5.524, 0.0], [0.0, 0.0, 46.503]], "sites_fractional": [["Ga", 0.0003, 0.5022, 0.6048], ["Ga", 0.1708, 0.8368, 0.6025], ["Ga", 0.9877, 0.9904, 0.606], ["Ga", 0.1633, 0.3332, 0.5957], ["Ga", 0.3303, 0.6698, 0.5958], ["Ga", 0.3309, 0.1711, 0.6042], ["Ga", 0.4966, 0.5029, 0.6042], ["Ga", 0.6608, 0.8309, 0.6054], ["Ga", 0.5037, 0.0077, 0.602], ["Ga", 0.661, 0.3373, 0.6009], ["Ga", 0.8336, 0.6634, 0.6047], ["Ga", 0.8308, 0.1619, 0.6049], ["N", 0.1629, 0.6657, 0.5881], ["N", 0.3351, 0.0072, 0.5891], ["N", 0.1582, 0.1623, 0.5904], ["N", 0.3297, 0.5017, 0.5878], ["N", 0.4984, 0.8353, 0.589], ["N", 0.4918, 0.3363, 0.5884], ["N", 0.6661, 0.6669, 0.5906], ["N", 0.8266, 0.9953, 0.5899], ["N", 0.6716, 0.1733, 0.5886], ["N", 0.8355, 0.5012, 0.5889], ["N", 0.0006, 0.8332, 0.5901], ["N", 0.9965, 0.3332, 0.5896], ["Ga", 0.164, 0.6663, 0.5465], ["Ga", 0.3339, 0.0013, 0.5477], ["Ga", 0.1653, 0.1632, 0.5475], ["Ga", 0.3348, 0.5003, 0.5457], ["Ga", 0.5025, 0.8358, 0.5469], ["Ga", 0.4987, 0.3335, 0.5474], ["Ga", 0.6676, 0.6672, 0.5486], ["Ga", 0.8326, 0.9994, 0.5484], ["Ga", 0.6682, 0.1682, 0.5475], ["Ga", 0.8338, 0.501, 0.5478], ["Ga", 0.9994, 0.8331, 0.5483], ["Ga", 0.9968, 0.3332, 0.5473], ["N", 0.0, 0.5, 0.5337], ["N", 0.1667, 0.8333, 0.5337], ["N", 0.0, 0.0, 0.5337], ["N", 0.1667, 0.3333, 0.5337], ["N", 0.3333, 0.6667, 0.5337], ["N", 0.3333, 0.1667, 0.5337], ["N", 0.5, 0.5, 0.5337], ["N", 0.6667, 0.8333, 0.5337], ["N", 0.5, 0.0, 0.5337], ["N", 0.6667, 0.3333, 0.5337], ["N", 0.8333, 0.6667, 0.5337], ["N", 0.8333, 0.1667, 0.5337], ["Ga", 0.0, 0.5, 0.4917], ["Ga", 0.1667, 0.8333, 0.4917], ["Ga", 0.0, 0.0, 0.4917], ["Ga", 0.1667, 0.3333, 0.4917], ["Ga", 0.3333, 0.6667, 0.4917], ["Ga", 0.3333, 0.1667, 0.4917], ["Ga", 0.5, 0.5, 0.4917], ["Ga", 0.6667, 0.8333, 0.4917], ["Ga", 0.5, 0.0, 0.4917], ["Ga", 0.6667, 0.3333, 0.4917], ["Ga", 0.8333, 0.6667, 0.4917], ["Ga", 0.8333, 0.1667, 0.4917], ["N", 0.1667, 0.6667, 0.4779], ["N", 0.3333, 1.0, 0.4779], ["N", 0.1667, 0.1667, 0.4779], ["N", 0.3333, 0.5, 0.4779], ["N", 0.5, 0.8333, 0.4779], ["N", 0.5, 0.3333, 0.4779], ["N", 0.6667, 0.6667, 0.4779], ["N", 0.8333, 1.0, 0.4779], ["N", 0.6667, 0.1667, 0.4779], ["N", 0.8333, 0.5, 0.4779], ["N", 0.0, 0.8333, 0.4779], ["N", 1.0, 0.3333, 0.4779], ["Ga", 0.1667, 0.6667, 0.4358], ["Ga", 0.3333, 1.0, 0.4358], ["Ga", 0.1667, 0.1667, 0.4358], ["Ga", 0.3333, 0.5, 0.4358], ["Ga", 0.5, 0.8333, 0.4358], ["Ga", 0.5, 0.3333, 0.4358], ["Ga", 0.6667, 0.6667, 0.4358], ["Ga", 0.8333, 1.0, 0.4358], ["Ga", 0.6667, 0.1667, 0.4358], ["Ga", 0.8333, 0.5, 0.4358], ["Ga", 0.0, 0.8333, 0.4358], ["Ga", 1.0, 0.3333, 0.4358], ["N", 0.0, 0.5, 0.422], ["N", 0.1667, 0.8333, 0.422], ["N", 0.0, 0.0, 0.422], ["N", 0.1667, 0.3333, 0.422], ["N", 0.3333, 0.6667, 0.422], ["N", 0.3333, 0.1667, 0.422], ["N", 0.5, 0.5, 0.422], ["N", 0.6667, 0.8333, 0.422], ["N", 0.5, 0.0, 0.422], ["N", 0.6667, 0.3333, 0.422], ["N", 0.8333, 0.6667, 0.422], ["N", 0.8333, 0.1667, 0.422], ["Ga", 0.0, 0.5, 0.38], ["Ga", 0.1667, 0.8333, 0.38], ["Ga", 0.0, 0.0, 0.38], ["Ga", 0.1667, 0.3333, 0.38], ["Ga", 0.3333, 0.6667, 0.38], ["Ga", 0.3333, 0.1667, 0.38], ["Ga", 0.5, 0.5, 0.38], ["Ga", 0.6667, 0.8333, 0.38], ["Ga", 0.5, 0.0, 0.38], ["Ga", 0.6667, 0.3333, 0.38], ["Ga", 0.8333, 0.6667, 0.38], ["Ga", 0.8333, 0.1667, 0.38], ["N", 0.1667, 0.6667, 0.3662], ["N", 0.3333, 1.0, 0.3662], ["N", 0.1667, 0.1667, 0.3662], ["N", 0.3333, 0.5, 0.3662], ["N", 0.5, 0.8333, 0.3662], ["N", 0.5, 0.3333, 0.3662], ["N", 0.6667, 0.6667, 0.3662], ["N", 0.8333, 1.0, 0.3662], ["N", 0.6667, 0.1667, 0.3662], ["N", 0.8333, 0.5, 0.3662], ["N", 0.0, 0.8333, 0.3662], ["N", 1.0, 0.3333, 0.3662], ["H", 0.3333, 1.0, 0.3443], ["H", 0.1667, 0.1667, 0.3443], ["H", 0.3333, 0.5, 0.3443], ["H", 0.5, 0.8333, 0.3443], ["H", 0.6667, 0.6667, 0.3443], ["H", 0.6667, 0.1667, 0.3443], ["H", 0.8333, 0.5, 0.3443], ["H", 0.0, 0.8333, 0.3443], ["H", 1.0, 0.3333, 0.3443], ["Ga", 0.9866, 0.4918, 0.9991], ["Ga", 0.1628, 0.8244, 0.999], ["Ga", 0.0165, 0.0081, 0.0036], ["Ga", 0.1707, 0.3366, 0.9989], ["Ga", 0.3332, 0.6667, 0.0072], ["Ga", 0.3349, 0.1644, 0.9986], ["Ga", 0.5021, 0.4962, 0.998], ["Ga", 0.6726, 0.8321, 0.9981], ["Ga", 0.502, 0.0035, 0.9984], ["Ga", 0.6729, 0.3367, 0.0084], ["Ga", 0.837, 0.6747, 0.9991], ["Ga", 0.834, 0.1541, 0.9999], ["N", 0.1603, 0.6559, 0.0142], ["N", 0.3317, 0.9945, 0.0129], ["N", 0.1811, 0.1805, 0.0158], ["N", 0.3384, 0.5018, 0.0137], ["N", 0.5038, 0.836, 0.0127], ["N", 0.5022, 0.3317, 0.0144], ["N", 0.6653, 0.664, 0.0133], ["N", 0.8379, 0.9928, 0.0151], ["N", 0.6709, 0.1662, 0.0139], ["N", 0.8343, 0.5081, 0.0157], ["N", 0.005, 0.8328, 0.0149], ["N", 0.9985, 0.3298, 0.0128], ["Ga", 0.164, 0.6656, 0.0563], ["Ga", 0.3325, 0.9993, 0.0548], ["Ga", 0.1691, 0.1691, 0.0564], ["Ga", 0.3339, 0.498, 0.056], ["Ga", 0.5029, 0.8356, 0.0558], ["Ga", 0.4979, 0.3331, 0.0562], ["Ga", 0.6667, 0.6663, 0.0549], ["Ga", 0.8337, 0.9985, 0.0561], ["Ga", 0.6673, 0.1648, 0.0564], ["Ga", 0.8353, 0.5036, 0.0571], ["Ga", 0.0004, 0.8327, 0.056], ["Ga", 0.0002, 0.3328, 0.0549], ["N", 0.0, 0.5, 0.0696], ["N", 0.1667, 0.8333, 0.0696], ["N", 0.0, 0.0, 0.0696], ["N", 0.1667, 0.3333, 0.0696], ["N", 0.3333, 0.6667, 0.0696], ["N", 0.3333, 0.1667, 0.0696], ["N", 0.5, 0.5, 0.0696], ["N", 0.6667, 0.8333, 0.0696], ["N", 0.5, 0.0, 0.0696], ["N", 0.6667, 0.3333, 0.0696], ["N", 0.8333, 0.6667, 0.0696], ["N", 0.8333, 0.1667, 0.0696], ["Ga", 0.0, 0.5, 0.1117], ["Ga", 0.1667, 0.8333, 0.1117], ["Ga", 0.0, 0.0, 0.1117], ["Ga", 0.1667, 0.3333, 0.1117], ["Ga", 0.3333, 0.6667, 0.1117], ["Ga", 0.3333, 0.1667, 0.1117], ["Ga", 0.5, 0.5, 0.1117], ["Ga", 0.6667, 0.8333, 0.1117], ["Ga", 0.5, 0.0, 0.1117], ["Ga", 0.6667, 0.3333, 0.1117], ["Ga", 0.8333, 0.6667, 0.1117], ["Ga", 0.8333, 0.1667, 0.1117], ["N", 0.1667, 0.6667, 0.1255], ["N", 0.3333, 1.0, 0.1255], ["N", 0.1667, 0.1667, 0.1255], ["N", 0.3333, 0.5, 0.1255], ["N", 0.5, 0.8333, 0.1255], ["N", 0.5, 0.3333, 0.1255], ["N", 0.6667, 0.6667, 0.1255], ["N", 0.8333, 1.0, 0.1255], ["N", 0.6667, 0.1667, 0.1255], ["N", 0.8333, 0.5, 0.1255], ["N", 0.0, 0.8333, 0.1255], ["N", 1.0, 0.3333, 0.1255], ["Ga", 0.1667, 0.6667, 0.1675], ["Ga", 0.3333, 1.0, 0.1675], ["Ga", 0.1667, 0.1667, 0.1675], ["Ga", 0.3333, 0.5, 0.1675], ["Ga", 0.5, 0.8333, 0.1675], ["Ga", 0.5, 0.3333, 0.1675], ["Ga", 0.6667, 0.6667, 0.1675], ["Ga", 0.8333, 1.0, 0.1675], ["Ga", 0.6667, 0.1667, 0.1675], ["Ga", 0.8333, 0.5, 0.1675], ["Ga", 0.0, 0.8333, 0.1675], ["Ga", 1.0, 0.3333, 0.1675], ["N", 0.0, 0.5, 0.1813], ["N", 0.1667, 0.8333, 0.1813], ["N", 0.0, 0.0, 0.1813], ["N", 0.1667, 0.3333, 0.1813], ["N", 0.3333, 0.6667, 0.1813], ["N", 0.3333, 0.1667, 0.1813], ["N", 0.5, 0.5, 0.1813], ["N", 0.6667, 0.8333, 0.1813], ["N", 0.5, 0.0, 0.1813], ["N", 0.6667, 0.3333, 0.1813], ["N", 0.8333, 0.6667, 0.1813], ["N", 0.8333, 0.1667, 0.1813], ["Ga", 0.0, 0.5, 0.2234], ["Ga", 0.1667, 0.8333, 0.2234], ["Ga", 0.0, 0.0, 0.2234], ["Ga", 0.1667, 0.3333, 0.2234], ["Ga", 0.3333, 0.6667, 0.2234], ["Ga", 0.3333, 0.1667, 0.2234], ["Ga", 0.5, 0.5, 0.2234], ["Ga", 0.6667, 0.8333, 0.2234], ["Ga", 0.5, 0.0, 0.2234], ["Ga", 0.6667, 0.3333, 0.2234], ["Ga", 0.8333, 0.6667, 0.2234], ["Ga", 0.8333, 0.1667, 0.2234], ["N", 0.1667, 0.6667, 0.2372], ["N", 0.3333, 1.0, 0.2372], ["N", 0.1667, 0.1667, 0.2372], ["N", 0.3333, 0.5, 0.2372], ["N", 0.5, 0.8333, 0.2372], ["N", 0.5, 0.3333, 0.2372], ["N", 0.6667, 0.6667, 0.2372], ["N", 0.8333, 1.0, 0.2372], ["N", 0.6667, 0.1667, 0.2372], ["N", 0.8333, 0.5, 0.2372], ["N", 0.0, 0.8333, 0.2372], ["N", 1.0, 0.3333, 0.2372], ["H", 0.3333, 1.0, 0.2591], ["H", 0.1667, 0.1667, 0.2591], ["H", 0.3333, 0.5, 0.2591], ["H", 0.5, 0.8333, 0.2591], ["H", 0.6667, 0.6667, 0.2591], ["H", 0.6667, 0.1667, 0.2591], ["H", 0.8333, 0.5, 0.2591], ["H", 0.0, 0.8333, 0.2591], ["H", 1.0, 0.3333, 0.2591], ["O", 0.0167, 0.6969, 0.8743], ["Sm", 0.0935, 0.9312, 0.7336], ["Sm", 0.6562, 0.6357, 0.931], ["O", 0.0844, 0.5106, 0.9117], ["La", 0.039, 0.7067, 0.673], ["La", 0.9124, 0.204, 0.8698], ["O", 0.1646, 0.7759, 0.9614], ["La", 0.308, 0.0627, 0.8008], ["O", 0.5189, 0.0214, 0.9595], ["O", 0.1226, 0.7347, 0.7221], ["O", 0.2497, 0.9484, 0.8467], ["La", 0.4252, 0.624, 0.683], ["O", 0.6742, 0.0014, 0.8708], ["O", 0.0797, 0.4116, 0.8435], ["O", 0.3143, 0.3873, 0.8978], ["O", 0.8462, 0.1617, 0.6439], ["O", 0.3413, 0.6056, 0.8654], ["O", 0.5577, 0.7333, 0.9051], ["O", 0.9617, 0.9697, 0.6448], ["O", 0.6459, 0.3643, 0.6385], ["Sm", 0.359, 0.0142, 0.6676], ["O", 0.18, 0.3615, 0.9597], ["O", 0.3053, 0.3664, 0.6945], ["Sm", 0.0602, 0.9279, 0.8714], ["O", 0.8049, 0.5045, 0.8231], ["O", 0.4572, 0.5553, 0.7749], ["O", 0.1151, 0.6481, 0.8016], ["Sm", 0.2401, 0.2243, 0.931], ["O", 0.7938, 0.9551, 0.777], ["La", 0.6191, 0.2914, 0.9332], ["O", 0.062, 0.3356, 0.7627], ["O", 0.8595, 0.1551, 0.8217], ["La", 0.2793, 0.3799, 0.848], ["O", 0.0017, 0.1499, 0.9127], ["O", 0.6768, 0.8236, 0.9589], ["O", 0.0642, 0.1206, 0.7245], ["O", 0.6478, 0.8324, 0.7043], ["O", 0.3152, 0.2742, 0.8011], ["La", 0.9378, 0.3911, 0.8026], ["Sm", 0.341, 0.8131, 0.7374], ["Sm", 0.7829, 0.7826, 0.6727], ["O", 0.8806, 0.8174, 0.8347], ["O", 0.0807, 0.1322, 0.8515], ["Sm", 0.4721, 0.0361, 0.865], ["O", 0.0144, 0.5061, 0.6439], ["O", 0.4494, 0.8523, 0.8329], ["O", 0.899, 0.446, 0.9634], ["O", 0.451, 0.1566, 0.9033], ["O", 0.0888, 0.0397, 0.9678], ["O", 0.8788, 0.4929, 0.6996], ["La", 0.1156, 0.1547, 0.6754], ["O", 0.5482, 0.935, 0.7584], ["O", 0.9002, 0.5231, 0.7617], ["Sm", 0.3123, 0.964, 0.9349], ["O", 0.5347, 0.0348, 0.6398], ["Sm", 0.5636, 0.7598, 0.8573], ["La", 0.0412, 0.4973, 0.732], ["O", 0.3287, 0.0127, 0.7502], ["Sm", 0.9425, 0.6999, 0.7957], ["La", 0.7975, 0.3254, 0.665], ["O", 0.8513, 0.7038, 0.9603], ["La", 0.6238, 0.7581, 0.7531], ["Sm", 0.6486, 0.9935, 0.6751], ["La", 0.9821, 0.6426, 0.9251], ["Sm", 0.8801, 0.1323, 0.7445], ["O", 0.4465, 0.5074, 0.6411], ["O", 0.7583, 0.2201, 0.7698], ["La", 0.6352, 0.0292, 0.8035], ["O", 0.5638, 0.5537, 0.8437], ["O", 0.6299, 0.8179, 0.6444], ["La", 0.2944, 0.3738, 0.7493], ["O", 0.8889, 0.7696, 0.7124], ["O", 0.8478, 0.7935, 0.9001], ["O", 0.7338, 0.4999, 0.9086], ["O", 0.7445, 0.6516, 0.7719], ["O", 0.301, 0.5914, 0.7266], ["O", 0.8308, 0.109, 0.9623], ["O", 0.1604, 0.98, 0.6877], ["Sm", 0.4948, 0.3683, 0.6709], ["O", 0.4961, 0.4731, 0.9593], ["Sm", 0.9608, 0.0202, 0.8108], ["La", 0.574, 0.4463, 0.799], ["Sm", 0.7801, 0.6043, 0.863], ["La", 0.3163, 0.5854, 0.9146], ["Sm", 0.7507, 0.5472, 0.7302], ["O", 0.0722, 0.9361, 0.7836], ["Sm", 0.9193, 0.9489, 0.938], ["O", 0.3168, 0.1801, 0.6436], ["O", 0.2123, 0.828, 0.6396], ["O", 0.5486, 0.2073, 0.69], ["Sm", 0.9678, 0.3109, 0.9388], ["O", 0.6053, 0.5723, 0.6955], ["O", 0.5443, 0.3577, 0.7497], ["La", 0.5742, 0.171, 0.7381], ["O", 0.7628, 0.221, 0.912], ["O", 0.3895, 0.8631, 0.9036], ["O", 0.5303, 0.1599, 0.8211], ["O", 0.7895, 0.1758, 0.7061], ["La", 0.6325, 0.9666, 0.9233], ["O", 0.1363, 0.9849, 0.916], ["La", 0.1984, 0.6871, 0.8472], ["O", 0.4194, 0.8736, 0.6931], ["O", 0.3809, 0.1765, 0.9606], ["O", 0.847, 0.6626, 0.6437]]}, "definitions": "The barrier for holes is the channel's valence edge less the insulator's, and that for electrons is the insulator's conduction edge less the channel's. By our own rule, the glass's valence edge passes over one filled level for every 20 anions, which in oxides usually puts it 0.2 to 0.7 eV under the highest, and with nitrogen can put it further. Its conduction edge passes over up to as many empty levels that are spread over fewer than ten atoms.", "run_times": ["r²SCAN and HSE06 on the channel's crystal in our DFT code (4 atoms): 11 s on 16 vCPUs (Intel Xeon).", "melt, quench and vibrations of the glass with PET-MAD, 6 runs (95 atoms): 1,414 to 2,015 s each on 4 vCPUs (AMD EPYC).", "r²SCAN relaxation of the glass in our DFT code, 6 runs (95 atoms): 332 to 1,106 s each on 16 vCPUs (Intel Xeon).", "levels of the glass in our DFT code, once with HSE06 and twice with dielectric-dependent PBE0, 6 runs (95 atoms): 405 to 576 s each on 16 vCPUs (Intel Xeon).", "melt and quench of the insulator on the channel with PET-MAD, 10 runs (272 atoms): 841 to 1,545 s each on 16 vCPUs (AMD EPYC, Intel Xeon).", "r²SCAN relaxation of the stack in our DFT code, 10 runs (362 atoms): 567 to 1,617 s each on 16 vCPUs (Intel Xeon)."]}